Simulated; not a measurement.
{"formula": "Ga3AlP4", "space_group": "P-43m", "property": "a dopant's or impurity's charge states, levels and formation energy", "of": {"defect": "interstitial O"}, "series": ["Guests between the atoms in Ga3AlP4 (P-43m)", "O between the atoms in different crystals"], "results": {"r²SCAN": {"method": {"name": "r²SCAN supercell at one k-point, searched from several starting structures in PBEsol, corrected for its size, and set against HSE06's band edges, with the energies of the states that are stable or nearly so from a larger supercell of 96 atoms", "program": "VASP 6.6.1 for the supercells and the alignment of the band edges, and our DFT code for the host's permittivities, gap in HSE06 and competing phases, with our own scripts for the search, the relaxations and the size correction", "known_error": "As it's run here, against 10 measured levels of interstitials (all in Si or Ge), this method was 0.08 eV off on average, or 7% of the gap (18% at worst), where guessing mid-gap is 27% off. Any that it didn't find in the gap (2) count as at its edge. That passed our mark. The tests of the method as it's run here weren't blind: the calculation, and our rules for which values count, were refined after results on those cases had been seen, though nothing was fitted to them. Formation energies were checked only for 8 interstitial 3d metals in Si, and were 0.43 eV (16%) from measured ones on average, and mostly too low.", "formation_energies": "They are VASP's, all raised by 0.14 eV, which is our DFT code's difference from it on single points at a charge of 0, each with its own elements. That is because VASP's PAW files here are lighter."}, "values": {"host_band_gap_in_HSE06_eV": 2.29, "stable_charges": [0, -2], "transition_levels": [{"charges": "0/-2", "above_valence_band_eV": 2.09, "below_conduction_band_eV": 0.2}], "formation_energy_with_fermi_level_at_valence_band_top_eV": {"0": 2.7, "-2": 6.88}, "formation_energy_with_fermi_level_in_mid_gap_eV": 2.7, "growth_for_these_energies": {"favours_the_defect": "most", "chemical_potentials_from_elements_at_0_K_eV": {"O": -4.52}, "in_equilibrium_with": ["elemental P", "solid AlP from the Materials Project", "solid Al₂O₃ from the Materials Project"]}}, "bader_charges": {"method": "Bader's partition of r²SCAN's density in our DFT code, on VASP's structures and spins, in units of e. They are usually much smaller than formal charges.", "by_the_cell's_charge": {"0": {"guest": -1.66, "nearest_neighbours": [{"element": "Al", "count": 1, "mean_charge": 2.33, "in_the_perfect_crystal": 2.21}, {"element": "P", "count": 1, "mean_charge": 0.32, "in_the_perfect_crystal": -1.24}]}, "−2": {"guest": -1.48, "nearest_neighbours": [{"element": "Ga", "count": 3, "mean_charge": 1.08, "in_the_perfect_crystal": 0.92}, {"element": "Al", "count": 1, "mean_charge": 2.3, "in_the_perfect_crystal": 2.21}]}}}, "second_code": {"method": "Our DFT code repeated the stable states in r²SCAN as single points on VASP's structures and spins, with its own PAW files and its own energies of the elements. It then searched each for a lower electronic state, with the spin free and the atoms held. The structures, the band edges, any change in a larger supercell and any hydrogen-like estimate are taken from the first calculation, so those aren't checked.", "levels_above_valence_band": {"(0/−2)": {"VASP_eV": 2.09, "dft_eV": 2.06, "difference_as_percent_of_the_gap": -1.3}}, "formation_energy_from_the_elements_in_mid_gap": {"VASP_eV": -1.95, "dft_eV": -1.81, "difference_as_percent": 6.9}, "search_by_charge": {"0": "It found no state more than 0.05 eV lower.", "−2": "It found no state more than 0.05 eV lower."}}}, "HSE06": {"method": {"name": "HSE06 supercell at one k-point, with the atoms relaxed from where r²SCAN left them after a search in PBEsol, and corrected for its size, with r²SCAN's changes of energy in a larger supercell of 96 atoms", "program": "Our DFT code, after the semilocal runs in VASP 6.6.1, with our own scripts for the search, the relaxations and the size correction", "known_error": "As it's run here, against 9 measured levels of interstitials (all in Si or Ge), this method was 0.13 eV off on average, or 12% of the gap (28% at worst), where guessing mid-gap is 26% off. Any that it didn't find in the gap (2) count as at its edge. That missed our pass mark, since it lacked over a fifth of the levels. It gave no value for 1 more. The tests of the method as it's run here weren't blind: the calculation, and our rules for which values count, were refined after results on those cases had been seen, though nothing was fitted to them."}, "values": {"host_band_gap_eV": 2.29, "stable_charges": [0, -2], "transition_levels": [{"charges": "0/-2", "above_valence_band_eV": 2.12, "below_conduction_band_eV": 0.16}]}}, "DD-RSH-CAM": {"method": {"name": "DD-RSH-CAM supercell at one k-point, with the atoms relaxed from where r²SCAN left them after a search in PBEsol, and corrected for its size, with r²SCAN's changes of energy in a larger supercell of 96 atoms", "program": "Our DFT code, after the semilocal runs in VASP 6.6.1, with our own scripts for the search, the relaxations and the size correction", "known_error": "As it's run here, against 9 measured levels of interstitials (all in Si or Ge), this method was 0.23 eV off on average, or 20% of the gap (54% at worst), and mostly too high, where guessing mid-gap is 26% off. Any that it didn't find in the gap (2) count as at its edge. That missed our pass mark, since it lacked over a fifth of the levels. It gave no value for 1 more. The tests of the method as it's run here weren't blind: the calculation, and our rules for which values count, were refined after results on those cases had been seen, though nothing was fitted to them."}, "values": {"host_band_gap_eV": 2.38, "stable_charges": [0, -2], "transition_levels": [{"charges": "0/-2", "above_valence_band_eV": 2.17, "below_conduction_band_eV": 0.21}]}}}, "agreement": "The functionals r²SCAN, HSE06 and DD-RSH-CAM agree that this defect can turn negative (an acceptor level), and that it is stable at a charge of 0 and −2. A level counts here however deep it is, and needn't dope the crystal. The one level that can be compared is (0/−2): r²SCAN, HSE06 and DD-RSH-CAM put it 91%, 93% and 91% of the way up their gaps, and differ by 2% of the gap. These results aren't independent: the hybrids start from r²SCAN's structures and spins, or from each other's, and try no other charge, and r²SCAN takes HSE06's band edges.", "formation_energy_from_the_elements_in_mid_gap": {"about": "The guest comes from its element at 0 K, and any atom that it replaces returns to its own, so no compound limits their chemical potentials. The Fermi level is in the middle of HSE06's gap, and each method has its own lowest charge there. The elements have r²SCAN's structures and magnetic orders in each method, but for weak moments and moves worth under 0.05 eV, and any change that r²SCAN found in a larger supercell is added in each. Unless it's noted otherwise, the r²SCAN and rev-vdW-DF2 values are VASP's, shifted by our DFT code's difference from it on single points in r²SCAN. The HSE06 value comes from the same code and supercells as its levels, with no dispersion forces. The rev-vdW-DF2 value comes from single points in VASP on r²SCAN's structures and spins, at each charge within 0.5 eV of the lowest in r²SCAN. HSE06's and rev-vdW-DF2's formation energies haven't been checked against measurements.", "r²SCAN": {"program": "VASP, shifted towards our DFT code", "charge": 0, "energy_eV": -1.81}, "HSE06": {"program": "our DFT code", "charge": 0, "energy_eV": -1.66, "by_charge_with_fermi_level_at_valence_band_top_eV": {"0": -1.66, "−2": 2.59}}, "rev-vdW-DF2": {"program": "VASP, shifted towards our DFT code", "charge": 0, "energy_eV": -1.76}, "agreement": {"on_the_sign": "they agree", "spread_eV": 0.15, "spread_as_percent_of_the_mean_size": 9}}, "explaining_quantities": {"about": "These are for the first supercell, and the charges that came out stable, except those whose energy is only an estimate. Each functional relaxes from the last one's structure, and stops once it's predicted to gain under 8 meV more (16 in r²SCAN, after its first step), so distances may be a few hundredths of an Å off its own minimum, or still the last one's. One k-point can split bonds that should be equal, by as much as 6% for a soft centre in a narrow gap, and so a splitting of that size doesn't show a real distortion. A guest's move off its site may be false too. Orbitals are Kohn–Sham ones at the supercell's one k-point, which misses the band edges, and count from that functional's own valence-band top with no correction for the cell's charge, so they aren't transition levels. The nearest atoms needn't all be bonded.", "host_band_edges_on_r²SCAN's_structure_with_the_mean_potentials_aligned": {"r²SCAN": {"valence_band_top_eV": 0.0, "conduction_band_bottom_eV": 1.89}, "HSE06": {"valence_band_top_eV": -0.26, "conduction_band_bottom_eV": 2.03}}, "host_static_permittivity_in_r²SCAN_principal_values": [10.9, 10.9, 10.9], "r²SCAN": {"moments_and_shares": "within VASP's atomic spheres", "by_charge": {"0": {"nearest_atoms_Å": {"P": [1.58, 2.94], "Al": [1.7], "Ga": [2.96]}, "largest_move_of_a_host_atom_Å": 0.45, "the_cell's_moment_μB": 0, "highest_filled_orbital": {"eV": -0.5, "percent_on_the_guest": 14}, "lowest_empty_orbital": {"eV": 2.09, "percent_on_the_guest": 1}}, "-2": {"nearest_atoms_Å": {"Al": [1.84], "Ga": [2.09, 2.1, 2.14]}, "largest_move_of_a_host_atom_Å": 0.41, "the_cell's_moment_μB": 0, "highest_filled_orbital": {"eV": -0.12, "percent_on_the_guest": 22}, "lowest_empty_orbital": {"eV": 2.16, "percent_on_the_guest": 1}}}}, "HSE06": {"moments_and_shares": "Hirshfeld's and Voronoi's, in our DFT code", "by_charge": {"0": {"no_atom_moved_in_this_functional": true, "nearest_atoms_Å": {"P": [1.58, 2.94], "Al": [1.7], "Ga": [2.96]}, "largest_move_of_a_host_atom_Å": 0.45, "the_cell's_moment_μB": 0, "highest_filled_orbital": {"eV": -0.57, "percent_on_the_guest": 8}, "lowest_empty_orbital": {"eV": 2.52, "percent_on_the_guest": 1}}, "-2": {"nearest_atoms_Å": {"Al": [1.84], "Ga": [2.09, 2.1, 2.13]}, "largest_move_of_a_host_atom_Å": 0.42, "the_cell's_moment_μB": 0, "highest_filled_orbital": {"eV": -0.22, "percent_on_the_guest": 12}, "lowest_empty_orbital": {"eV": 2.59, "percent_on_the_guest": 1}}}}, "DD-RSH-CAM": {"moments_and_shares": "Hirshfeld's and Voronoi's, in our DFT code", "by_charge": {"0": {"nearest_atoms_Å": {"P": [1.57, 2.94], "Al": [1.69], "Ga": [2.97]}, "largest_move_of_a_host_atom_Å": 0.45, "the_cell's_moment_μB": 0, "highest_filled_orbital": {"eV": -0.57, "percent_on_the_guest": 6}, "lowest_empty_orbital": {"eV": 2.64, "percent_on_the_guest": 1}}, "-2": {"nearest_atoms_Å": {"Al": [1.83], "Ga": [2.08, 2.09, 2.12]}, "largest_move_of_a_host_atom_Å": 0.44, "the_cell's_moment_μB": 0, "highest_filled_orbital": {"eV": -0.25, "percent_on_the_guest": 9}, "lowest_empty_orbital": {"eV": 2.72, "percent_on_the_guest": 1}}}}}, "structure": {"host": {"relaxed_in": "r²SCAN", "relaxed_by": "our DFT code", "cell": {"a": 5.459}, "sites": [["Ga", "3c", 0, 0.5, 0.5], ["Al", "1a", 0, 0, 0], ["P", "4e", 0.25, 0.25, 0.25]], "starting_structure": "an ordered model of a disordered alloy, made by putting other elements into a structure from the Materials Project or the Crystallography Open Database and relaxing it with the learned potential PET-OMat"}, "defect_in_r²SCAN": {"supercell_vectors_Å": [[-5.459, -5.459, 5.459], [-5.459, 5.459, 5.459], [-5.459, 0.0, -10.919]], "the_16_nearest_atoms_from_the_guest_by_charge_Å": {"0": [["P", 1.04, 0.63, 1.01], ["Al", -0.81, -1.24, -0.84], ["P", -2.05, 0.3, -2.09], ["Ga", -0.52, 1.84, 2.27], ["Ga", 2.3, 1.82, -0.56], ["P", -1.99, -2.48, 0.76], ["Ga", 2.22, -1.02, 2.19], ["P", 0.79, -2.47, -2.02], ["P", -1.91, 3.06, 0.78], ["P", 0.82, 3.05, -1.94], ["Ga", -3.27, 1.68, -0.6], ["Ga", -0.56, 1.67, -3.3], ["P", -1.93, 0.35, 3.47], ["P", 3.53, 0.34, -1.94], ["Ga", -3.3, -1.04, 2.11], ["Ga", 2.16, -1.04, -3.32]], "-2": [["Al", 1.06, -1.06, -1.06], ["Ga", 1.14, 1.24, 1.24], ["Ga", -1.24, 1.24, -1.15], ["Ga", -1.27, -1.17, 1.26], ["P", -0.07, -2.83, 0.07], ["P", 2.83, 0.07, 0.07], ["P", -0.06, 0.06, -2.84], ["P", -0.09, 0.08, 2.9], ["P", -0.08, 2.91, 0.08], ["P", -2.91, 0.08, 0.08], ["P", 2.56, -2.57, -2.56], ["Ga", 4.06, 1.46, -1.33], ["Ga", 1.32, 1.47, -4.07], ["Ga", -1.43, -1.31, -4.09], ["Ga", 4.09, -1.31, 1.44], ["Ga", 1.31, -4.11, 1.43]]}}}, "notes": {"on all the methods": ["Charges from +2 to −2 were calculated, in a supercell of 48 atoms whose images lie 9.5 Å apart. There, at one mean-value k-point, away from Γ, VASP relaxed 99 defect structures with PBEsol, and then, with r²SCAN, the best at each charge that the defect held. A relaxation stops, often at its first step in the second functional, once it is predicted to gain under 4 meV more in the first or 8 meV in the second (16 after its first step), and that gain is counted. One that runs out of steps may have up to 50 meV left. The size correction (after Kumagai and Oba) uses a static permittivity of 10.9. Of the structures in PBEsol, 60 began from random places, at charges of +1, 0 and −2, and eight of these came to no usable end. An earlier best structure at each such charge was also relaxed further in PBEsol, towards a tolerance of 0.2 meV. Where PBEsol left other forms near the best there, the lowest few were relaxed in r²SCAN too. Last, six in PBEsol began from the best structure of a nearby charge. That stage, with its finds carried to nearby charges, lowered the first supercell's own state by 0.19 eV at +1. Since the first supercell's size can decide between close structures, four more of them, at charges of 0 and −2, were relaxed in r²SCAN in a larger one too. No clearly lower state came of that.", "That near the conduction-band bottom, and at so high a charge, (0/−2) may not lie in the gap at all, given the error of the correction for the cell's size.", "Only its likeliest places and some random ones were calculated, so a lower one may have been missed.", "A guest that takes a host atom's site, and leaves that atom between the others, can count as this defect too, but the search often misses such forms. The values aren't compared with those of the two as separate defects, which may cost less.", "Only the nearest neighbours are listed, so longer bonds may be left out.", "Every value leaves out spin–orbit coupling, which in r²SCAN narrows the host's gap by 0.02 eV (1%).", "The host was relaxed with its symmetry kept. On a coarser k-mesh that both codes took, VASP's gap with the supercell's PAW files differs from our DFT code's in HSE06 by +0.000 eV (+0.0%), and in DD-RSH-CAM by +0.007 eV (+0.3%).", "DD-RSH-CAM's share of exact exchange comes from the electronic permittivity in r²SCAN, and wasn't made self-consistent. Fitted to the screening in the random-phase approximation on r²SCAN's bands, its inverse range is 1.25 Å⁻¹.", "The search can still miss a lower structure. In 91 settled defects of a random sample, twelve further random starting structures at each charge that they held lowered the least energy at some Fermi level by over 0.1 eV in 11, in r²SCAN's first supercell. The median of those falls was 0.4 eV (17% of the gap), and the largest 1.9 eV. Counting unstable charges too, 27 of 424 states fell by over 0.1 eV. This record's search had one more round than was tested there, and how often that still misses a structure wasn't measured.", "At a charge of +1, the search's last stage replaced its earlier state, for a gain of under 0.5 eV. That earlier state could still be the lower in a larger supercell or a hybrid.", "To scale any error here, 0.1 eV is 4.4% of this crystal's gap in HSE06. The tests and other runs of ours that the methods' notes cite mostly used earlier builds of the programs."], "on r²SCAN": ["Aligned by the mean electrostatic potential, HSE06's valence-band top lies 0.26 eV below r²SCAN's, and its conduction-band bottom 0.14 eV above r²SCAN's, whose gap is 1.89 eV with the supercell's settings. Unless it is said below, a deep level stays put while those edges move, so its depth changes by that edge's shift.", "With r²SCAN, VASP also relaxed the states that are stable or nearly so in a larger supercell, of 96 atoms whose images lie 13.4 Å apart, and corrected them likewise. That changed their energies by +0.11 eV at 0, −0.09 eV at −1 and +0.07 eV at −2. The results include those changes, while the structures are the first cell's. Any other charge takes the change of the nearest one that was repeated. Counting from the valence-band top, the first cell alone gave (0/−2) at 2.10 eV. A still larger cell might move the formation energy by up to as much again, either way.", "The level (0/−2) takes more than one electron at once (negative U), and there the charge −1 lies 1.40 eV higher with its hole self-trapped (and its self-interaction taken out).", "At a charge of −2, it has 1 Al at 1.84 Å and 3 Ga at 2.09 to 2.14 Å. At a charge of 0, it has 1 P at 1.58 Å and 1 Al at 1.70 Å.", "These energies put the crystal 3 meV per atom above its competing phases of other formulas, which is within the functional's error, so it is taken as level with them, which narrows the chemical potentials' range or fixes them. From its element at 0 K, whatever else that would form, it costs 4.52 eV less.", "These further numbers aren't settled. The distortion that traps the hole costs 0.98 eV, so that its light would peak at 0.62 eV.", "With the Fermi level at the valence-band top, the formation energy is 6.19 eV at a charge of −1. By these runs that charge is never stable.", "O₂ is taken as no richer than at 1000 K and 1 bar, and all else is at 0 K.", "The chemical potentials rest on energies at 0 K in r²SCAN, by our DFT code, of the elements, the host and any competing phases, each relaxed within its symmetry and searched for lower magnetic states in small cells. Those phases were picked from lists of known and predicted crystals by earlier calculations and learned potentials' estimates, so one may have been missed. Unmeasured cells that seem to be only the host with a little of the guest weren't counted."], "on HSE06": ["Our DFT code then relaxed the perfect cell and six of the defect's structures in HSE06, on the same lattice. The perfect cell's atoms hardly moved. The valence-band top and the gap of 2.29 eV are HSE06's by our DFT code for the crystal's own cell, whose atoms were relaxed likewise, but on a k-mesh and with its symmetry kept. That hardly changed the gap.", "At each structure's end our DFT code searched for a lower electronic state, with the net spin free. The atoms were held in that search, so it can miss a state that is lower only once they have moved. For the states that count it found none more than 0.03 eV lower.", "With r²SCAN, VASP also relaxed the states that are stable or nearly so in a larger supercell, of 96 atoms whose images lie 13.4 Å apart, and corrected them likewise. That changed their energies by +0.11 eV at 0, −0.09 eV at −1 and +0.07 eV at −2. HSE06 wasn't run in that cell, and its energies at those charges are given the same changes. Any other charge takes the change of the nearest one that was repeated.", "As the Fermi level rises through the gap, the defect's charge goes from 0 to −2. (0/−2) lies 2.12 eV above the valence-band top and 0.16 eV below the conduction-band bottom. It takes more than one electron at once (negative U), and there the charge −1 lies 1.35 eV higher. No positive state was found to be stable in the gap (though the crossing (+1/0) lies only 0.44 eV inside the valence band).", "Counting from the valence-band top, the study from r²SCAN's energies, in the same gap, has (0/−2) at 2.09 eV.", "At a charge of −2, it has 1 Al at 1.84 Å and 3 Ga at 2.09 to 2.13 Å. At a charge of 0, it has 1 P at 1.58 Å and 1 Al at 1.70 Å.", "The defect's own relaxation in HSE06 gained 0.06 eV at +2, 0.05 eV at +1, 0.00 eV at 0, 0.02 eV at −1 and 0.01 eV at −2."], "on DD-RSH-CAM": ["Our DFT code then relaxed the perfect cell and six of the defect's structures in DD-RSH-CAM, on the same lattice. The perfect cell's atoms moved by up to 0.01 Å, which gained 0.01 eV, and the defect's structures were given the same moves beforehand. The valence-band top and the gap of 2.38 eV are DD-RSH-CAM's by our DFT code for the crystal's own cell, whose atoms were relaxed likewise, but on a k-mesh and with its symmetry kept. That widened the gap by 0.01 eV. DD-RSH-CAM's share of exact exchange falls from 100% at short range to 11% at long range, which is the inverse of the crystal's electronic permittivity, and is half way between at 0.4 Å.", "At each structure's end our DFT code searched for a lower electronic state, with the net spin free. The atoms were held in that search, so it can miss a state that is lower only once they have moved. For the states that count it found none more than 0.03 eV lower.", "With r²SCAN, VASP also relaxed the states that are stable or nearly so in a larger supercell, of 96 atoms whose images lie 13.4 Å apart, and corrected them likewise. That changed their energies by +0.11 eV at 0, −0.09 eV at −1 and +0.07 eV at −2. DD-RSH-CAM wasn't run in that cell, and its energies at those charges are given the same changes. Any other charge takes the change of the nearest one that was repeated.", "As the Fermi level rises through the gap, the defect's charge goes from 0 to −2. (0/−2) lies 2.17 eV above the valence-band top and 0.21 eV below the conduction-band bottom. It takes more than one electron at once (negative U), and there the charge −1 lies 1.33 eV higher. No positive state was found to be stable in the gap (though the crossing (+1/0) lies only 0.36 eV inside the valence band).", "Counting from the valence-band top, the study from r²SCAN's energies, in HSE06's gap of 2.3 eV, has (0/−2) at 2.09 eV. That puts (0/−2) 0.20 eV below HSE06's conduction-band bottom.", "At a charge of −2, it has 1 Al at 1.83 Å and 3 Ga at 2.08 to 2.12 Å. At a charge of 0, it has 1 P at 1.57 Å and 1 Al at 1.69 Å.", "The defect's own relaxation in DD-RSH-CAM gained 0.05 eV at +2, 0.06 eV at +1, 0.02 eV at 0, 0.01 eV at −1 and 0.03 eV at −2."]}, "run_times": ["HSE06 single point, with a search for lower states, in our DFT code (48 atoms): 138 s on 8 vCPUs (AMD EPYC).", "HSE06 relaxation, with a search for lower states, in our DFT code, 7 runs (48 to 49 atoms): 101 to 683 s each on 8 vCPUs (AMD EPYC, Intel Xeon).", "HSE06 band edges of the host in our DFT code, 2 runs (8 atoms): 10 to 20 s each on 16 vCPUs (AMD EPYC, Intel Xeon).", "HSE06 relaxation of the host's own cell in our DFT code (8 atoms): 9 s on 8 vCPUs (AMD EPYC).", "DD-RSH-CAM single point, with a search for lower states, in our DFT code (48 atoms): 223 s on 8 vCPUs (AMD EPYC).", "DD-RSH-CAM relaxation, with a search for lower states, in our DFT code, 7 runs (48 to 49 atoms): 299 to 1,448 s each on 8 vCPUs (AMD EPYC, Intel Xeon).", "DD-RSH-CAM band edges of the host in our DFT code, 2 runs (8 atoms): 25 to 26 s each on 16 vCPUs (Intel Xeon).", "DD-RSH-CAM relaxation of the host's own cell in our DFT code (8 atoms): 35 s on 8 vCPUs (Intel Xeon).", "HSE06 single point of a reference in our DFT code (2 atoms): 10 s on 8 vCPUs (AMD EPYC).", "r²SCAN single point, with a search for lower states, in our DFT code, 3 runs (48 to 49 atoms): 29 to 93 s each on 8 vCPUs (AMD EPYC, Intel Xeon).", "r²SCAN single point of a reference in our DFT code (2 atoms): 9 s on 8 vCPUs (AMD EPYC)."]}